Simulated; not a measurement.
{"formula": "CePO4", "space_group": "P2_1/c", "property": "relaxed structure and ground state", "method": {"name": "r²SCAN0", "program": "dft", "in_general": "The crystal is relaxed with density functional theory in a plane-wave PAW code, using r²SCAN0, a hybrid of r²SCAN with a quarter of exact exchange, with spin. DFT starts from a learned potential's guess (PET-MAD or PET-OMat) where that lies near the starting structure, and from the starting structure too where the guess goes far. A few collinear magnetic orders are tried wherever a moment survives, and the relaxation keeps the starting symmetry unless such an order lowers it. All this is at 0 K, for perfectly ordered crystals, without zero-point energy, spin–orbit coupling, a Hubbard U or long-range dispersion forces. Here r²SCAN relaxes each crystal first and searches its magnetic orders. r²SCAN0 then relaxes it again on a coarser k-mesh, and its energy is corrected to the usual mesh by the change that r²SCAN shows between the two. In HSE06, where we tested it, that leaves an error of about 2 meV per atom in an insulator, and up to 20 in a metal. Where both functionals give a crystal no moments and a gap of over 0.15 eV, and r²SCAN shows that the coarser mesh displaces its structure, that is corrected in the same way.", "caveats": ["Elemental Ce has several states of the f electrons in r²SCAN0, and we haven't checked that the lowest is found. So a formation energy is less sure than usual."]}, "notes": ["Ce's 4f electrons are in the valence. Functionals often place such levels poorly, and we haven't tested r²SCAN0 on them.", "Elemental Ce has several states of the f electrons in r²SCAN0, and we haven't checked that the lowest is found. So a formation energy is less sure than usual."], "values": {"volume_Å3_per_atom": 12.44, "density_g_per_cm3": 5.23, "formation_energy_eV_per_atom": -3.396, "band_gap_eV": 6.0, "least_direct_gap_eV": 6.0, "magnetic_order": "ferromagnetic", "net_spin_moment_μB_per_formula_unit": 1.0, "largest_atomic_spin_moment_μB": 0.96}, "structure": {"cell": {"a": 6.449, "b": 7.016, "c": 8.184, "beta": 126.27}, "sites": [["Ce", "4e", 0.1841, 0.1592, 0.2843], ["P", "4e", 0.3067, 0.6631, 0.1947], ["O", "4e", 0.1161, 0.6696, 0.6177], ["O", "4e", 0.1929, 0.5067, 0.2493], ["O", "4e", 0.3311, 0.6057, 0.0264], ["O", "4e", 0.4198, 0.2144, 0.1288]], "relaxed_in": "r²SCAN0", "starting_structure": "a measured one from the Crystallography Open Database", "before_relaxation": {"space_group": "P2_1/c", "cell": {"a": 6.465, "b": 7.016, "c": 8.215, "beta": 126.52}, "sites": [["Ce", "4e", 0.1817, 0.1591, 0.2818], ["P", "4e", 0.3077, 0.6635, 0.1953], ["O", "4e", 0.1171, 0.668, 0.6189], ["O", "4e", 0.195, 0.5055, 0.2492], ["O", "4e", 0.3297, 0.6054, 0.0255], ["O", "4e", 0.416, 0.2164, 0.1268]]}}, "measured": ["Measured at an unlisted temperature: a = 6.465 Å, b = 7.016 Å, c = 8.215 Å and β = 126.52° (Ni et al., American Mineralogist 80, 21, 1995; COD 9001648). The relaxed volume is 0.3% smaller. In the measured cell, the relaxed fractional coordinates put every atom within 0.03 Å of its measured place."], "notes_on_the_results": {"notes": ["Relaxed CePO₄: space group P2_1/c, 24 atoms in the primitive cell, 12.44 Å³ per atom, 5.23 g/cm³", "Neighbours: Ce has 9 O at 2.44 to 2.77 Å [1 more O at 3.20 Å]. P has 4 O (1 at 1.52, 2 at 1.53 and 1 at 1.54 Å). O1 has 1 P at 1.54 Å and 3 Ce (1 at 2.58, 1 at 2.65 and 1 at 2.77 Å). O2 has 1 P at 1.53 Å and 2 Ce at 2.46 and 2.52 Å. O3 has 1 P at 1.53 Å and 2 Ce at 2.46 and 2.57 Å. O4 has 1 P at 1.52 Å and 2 Ce at 2.44 and 2.52 Å.", "Formation energy: −3.396 eV per atom, from distorted fcc Ce (space group I4/mmm, ferromagnetic in the lowest state that our search found in r²SCAN0), black P (space group Cmce; measured enthalpies usually start from red P or else from white P, which lies higher) and O₂ molecules.", "Magnetism: undecided, since r²SCAN0 can't rank its best parallel and opposed orders. The results here are for the one that is ferromagnetic, with a net moment of 1.00 μB per formula unit (μ₀M = 0.156 T). The moments within atomic spheres, whose radii are about 0.4 of each atom's shortest bond and so grow with it, are Ce 0.96 μB. r²SCAN searched the magnetic orders from 14 collinear starts, and its best with opposed spins was then relaxed in r²SCAN0 too. In r²SCAN0 that lies within 0.1 meV per Ce of parallel spins, which is too little to rank them. r²SCAN favours opposed spins, so an order that wasn't run in r²SCAN0 may lie lower than either. So that difference isn't given as the energy between orders. In r²SCAN itself, the best order with opposed spins lies 1.2 meV per Ce below parallel spins.", "r²SCAN had relaxed the crystal to 12.59 Å³ per atom.", "Band gap (r²SCAN0): 6.00 eV, direct, at the zone-boundary point k = (0.5, 0, 0). Both edges belong to the majority spin. The valence bands are as high at the zone-boundary point k = (0.5, 0.5, −0.5), to within 0.01 eV. On this structure r²SCAN's gap is 0.95 eV, and direct. Here k is in the reciprocal axes of the conventional cell."]}, "run_times": {"this_calculation": ["The learned potential PET-MAD, first guess at the structure, which DFT may not use (24 atoms): 14 s on 4 vCPUs (AMD EPYC).", "r²SCAN single point, 23 runs (spin-polarised): from 18 s (24 atoms, 40 k-points, light settings) to 17 min (24 atoms, 126 k-points) on 16 vCPUs, summing to 60 min.", "r²SCAN single point, 2 runs (24 atoms): 53 s (40 k-points, light settings) and 3.7 min (24 k-points, spin-polarised) on 4 vCPUs (Intel Xeon).", "r²SCAN relaxation, with its SCF unconverged (24 atoms, 60 k-points, spin-polarised): 1.7 min on 16 vCPUs (AMD EPYC).", "r²SCAN relaxation (24 atoms, 60 k-points, spin-polarised, 7 steps): 6.3 min on 16 vCPUs (AMD EPYC).", "r²SCAN single point, with its SCF unconverged (24 atoms, 126 k-points, spin-polarised): 13 min on 16 vCPUs (Intel Xeon).", "r²SCAN0 single point, 3 runs (24 atoms, 24 k-points, spin-polarised): 10 to 13 min each on 16 vCPUs (AMD EPYC), summing to 34 min.", "r²SCAN0 single point, 2 runs (48 atoms, 12 k-points, spin-polarised): 18 to 21 min each on 32 vCPUs (AMD EPYC).", "PBEsol+U single point, 4 runs (spin-polarised): from 22 s (24 atoms, 8 k-points) to 3.9 min (48 atoms, 4 k-points) on 4 vCPUs (AMD EPYC), summing to 7.0 min.", "PBEsol+U search for the lowest filling of the orbitals, 2 runs (spin-polarised, light settings): 99 s (24 atoms, 8 k-points) and 8.4 min (48 atoms, 4 k-points) on 4 vCPUs (AMD EPYC).", "r²SCAN0 relaxation (24 atoms, 24 k-points, spin-polarised, 6 steps): 60 min on 16 vCPUs (Intel Xeon).", "r²SCAN0 relaxation (48 atoms, 12 k-points, spin-polarised, 6 steps): 1.8 h on 32 vCPUs (Intel Xeon).", "r²SCAN single point with band energies, 2 runs (24 atoms, 126 k-points, spin-polarised): 1.9 min (bands at 163 k-points) and 1.9 min (bands at 42 k-points) on 16 vCPUs (AMD EPYC).", "r²SCAN0 single point with band energies (24 atoms, 24 k-points, bands at 2 k-points, spin-polarised): 11 min on 16 vCPUs (AMD EPYC).", "Together these used 131 vCPU-hours."]}}